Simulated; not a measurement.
{"material": "amorphous Sn₆₅In₂₅Ga₁₀ oxide", "nominal_atomic_percent": {"Ga": 3.54, "In": 8.85, "O": 64.6, "Sn": 23.01}, "how_its_cells_were_made": "The learned potential PET-MAD-S 1.6 cooled 6 melts of about 100 atoms (starting temperature 3600 to 3900 K) at 78 to 85 K/ps, with its pressure corrected to DFT's, to 45% of their starting temperature, and then to 300 K in a few ps. VASP, in r²SCAN+rVV10 without spin, then relaxed each glass's atoms and volume at 0 K. Springs kept the hot anions from pairing. So fast a quench leaves more disorder than a real glass has, and the composition may really crystallise or unmix.", "cell": "Number 3 of 6. One cell's values scatter about the glass's.", "atoms_in_the_cell": {"Ga": 3, "In": 9, "O": 64, "Sn": 23}, "structure": {"method": "A learned potential's quench, last relaxed in r²SCAN+rVV10 by our DFT code.", "cubic_cell_side_angstrom": 10.842, "positions_angstrom": {"Ga": [[4.68, 2.55, 4.88], [2.83, 0.3, 9.94], [6.09, 2.92, 2.46]], "In": [[5.66, 9.62, 1.49], [1.76, 7.01, 9.51], [2.93, 7.5, 6.09], [0.4, 7.09, 2.46], [7.82, 8.85, 3.89], [8.14, 1.12, 4.25], [3.27, 3.77, 9.7], [0.58, 10.25, 7.55], [5.17, 8.88, 8.55]], "O": [[2.92, 5.5, 10.8], [4.68, 5.76, 1.78], [1.06, 1.21, 6.29], [4.47, 8.81, 6.61], [0.66, 6.98, 0.46], [6.74, 6.76, 6.48], [8.12, 4.37, 5.44], [8.03, 2.28, 2.28], [5.23, 4.68, 9.92], [7.32, 10.48, 2.53], [1.45, 9.05, 6.05], [8.23, 8.79, 8.21], [1.23, 3.39, 2.74], [3.27, 8.69, 4.28], [9.98, 2.29, 4.16], [7.75, 4.7, 8.52], [8.46, 2.11, 10.44], [6.23, 7.23, 9.22], [10.33, 1.42, 1.53], [3.94, 1.8, 9.12], [4.31, 3.34, 3.12], [9.6, 9.85, 0.6], [9.93, 3.22, 7.9], [7.0, 10.11, 5.42], [9.41, 10.21, 3.76], [0.55, 8.76, 9.06], [9.06, 7.0, 9.68], [2.3, 6.15, 2.96], [9.23, 7.07, 1.53], [6.96, 10.62, 10.83], [2.91, 2.95, 5.47], [6.26, 10.66, 8.09], [4.52, 10.29, 10.23], [10.52, 7.35, 4.43], [9.77, 5.09, 3.06], [0.43, 5.31, 9.33], [2.08, 3.38, 8.03], [2.93, 2.93, 0.77], [2.49, 10.77, 8.18], [6.69, 4.67, 3.1], [0.42, 4.37, 5.49], [5.77, 8.46, 3.62], [7.98, 4.94, 0.53], [7.86, 6.76, 4.06], [9.7, 6.11, 6.97], [6.33, 7.52, 1.08], [4.44, 6.18, 4.82], [10.44, 3.82, 0.49], [9.66, 0.22, 8.7], [3.69, 7.75, 9.55], [5.71, 3.73, 6.1], [1.15, 1.58, 10.12], [0.96, 9.08, 2.88], [2.36, 0.02, 0.86], [4.51, 10.78, 3.12], [4.35, 0.88, 5.9], [5.93, 2.44, 0.57], [9.76, 9.84, 6.31], [1.99, 6.28, 7.42], [1.76, 0.9, 3.33], [6.22, 1.92, 4.04], [3.77, 8.54, 1.61], [8.15, 1.52, 6.36], [6.59, 2.45, 8.63]], "Sn": [[4.15, 7.22, 3.11], [8.07, 10.53, 7.2], [4.87, 6.53, 10.67], [2.71, 10.0, 2.68], [7.89, 6.7, 8.06], [7.6, 3.29, 7.06], [0.06, 9.33, 4.7], [6.98, 3.72, 10.18], [6.31, 5.43, 5.07], [10.21, 2.12, 9.51], [9.83, 3.25, 2.36], [2.87, 1.67, 7.13], [5.79, 0.96, 9.71], [1.08, 2.46, 4.67], [3.02, 4.51, 2.02], [1.45, 1.72, 1.41], [7.55, 6.19, 2.07], [9.64, 5.63, 5.0], [9.55, 8.97, 9.75], [8.47, 0.56, 1.1], [0.54, 4.75, 7.46], [9.98, 5.72, 0.02], [4.96, 9.95, 4.99]]}}, "density": {"method": "The volume that VASP's r²SCAN+rVV10 gave after the learned potential's quench.", "known_error": "It was 4% from the measured density (root mean square) in 45 oxide glasses and dense films.", "g_per_cm3": 6.51}, "thermal_conductivity": {"method": "Calculated by the harmonic theory of Allen and Feldman, in r²SCAN+rVV10 without spin, by our plane-wave PAW DFT code. That relaxed the cell's atoms again at its volume, to 0.003 eV/Å, and found its force constants by perturbation theory, at 500 eV and Γ. They were interpolated to 4×4×4 wavevectors, with the long-ranged forces of the Born charges. A mode's diffusivity sums its couplings to the others by the heat flux, and we gave that sum's delta function a Gaussian's standard deviation of 1.1 meV, which is four spacings of the lower half of the modes. The modes have Bose–Einstein statistics, and the structure is frozen at every temperature. Anharmonicity, the long free paths of sound waves, any electrons' heat and a film's interfaces are left out.", "known_error": "It usually reads low, and it failed its check on films. For about 55 bulk oxide glasses at room temperature, it gave a median 0.8 of the measured value, and 0.65 to 1.1 for eight in ten. About a quarter of those were measured as diffusivities, which we multiplied by our own heat capacities. For 19 oxide and nitride films the median was 0.8 too, but that range was 0.5 to 1.6, and it predicted the changes between one laboratory's films no better than assuming none. In–Zn and In–Ga–Zn oxides read 0.45 to 0.75, and no oxide of Hf or Zr could be checked. Other temperatures are nearly unchecked, and the cold values can be much lower still, as Si₃N₄'s was at 100 K.", "at_300_k_w_per_m_k": 0.806, "along_x_y_and_z_at_300_k_w_per_m_k": [0.75, 0.814, 0.855], "by_temperature_w_per_m_k": {"100 K": 0.432, "150 K": 0.579, "200 K": 0.682, "250 K": 0.755, "300 K": 0.806, "400 K": 0.869, "500 K": 0.903, "600 K": 0.924}}, "dielectric_response": {"method": "Perturbation theory in r²SCAN+rVV10 by our DFT code, on a shifted 2×2×2 mesh, with the ions' part from the harmonic modes at Γ. One soft mode can dominate that part in a cell.", "known_error": "These weren't themselves checked against measurements. In 356 oxide cells both constants were a median 2% above those of a method in VASP, whose static constant erred by about 25% against measured oxides. That one was 1.6 to 1.8 times too high for five of nine films with much La or Zr, and only 0.4 to 0.6 of the four highest measured constants, those of Nb₂O₅, SrTa₂O₆, LaLuO₃ and a bismuth borate.", "electronic_dielectric_constant": 4.27, "static_dielectric_constant": 15.2, "mean_born_charges_e": {"Ga": 3.18, "In": 3.35, "O": -2.08, "Sn": 4.06}}, "run_times": ["r²SCAN+rVV10 relaxation, perturbation theory with a field and Allen–Feldman sums in our DFT code (99 atoms): 633 s on 16 vCPUs (AMD EPYC)."]}